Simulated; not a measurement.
{"formula": "AuCrGeSe3", "space_group": "Cmcm", "property": "electronic permittivity and Born charges", "method": {"name": "HSE06 perturbation theory, with the ions held, on the structure from r²SCAN, in its magnetic order", "program": "dft", "known_error": "In our tests of HSE06 on 15 magnetic insulators, beside four in which it gave no value or didn't finish, the electronic permittivity was typically 6% from the measured one, and no crystal's mean error was much over 10%, except in two compounds of Eu, whose values were 20 and 51% too high."}, "notes": ["The indices and the reflectance, at normal incidence, hold well below the gap and above the vibrations, and the polarisability is by Clausius and Mossotti's relation. A single permittivity is a mean over directions, and the single index and the reflectance follow from the mean electronic permittivity. The principal indices are listed lowest first, and the birefringence is their spread.", "Tensors have x along a and y in the plane of a and b, and a Born tensor is that of the atom at its site's listed position, with a row for each direction of the field. An element's sites are numbered in the structure's order.", "The structure's stability wasn't tested in HSE06.", "The values leave out spin–orbit coupling.", "The remaining notes are on the crystal's structure and ground state.", "r²SCAN can choose the wrong magnetic order, or give one to a crystal that really has none."], "caution": "Some of these results are doubtful; see the notes after them.", "values": {"electronic_permittivity": 14.9, "refractive_index": 3.87, "principal_refractive_indices": [3.73, 3.776, 4.08], "birefringence": 0.351, "reflectance_below_the_gap": 0.347, "electronic_polarisability_Å3_per_formula_unit": 25.4, "electronic_permittivity_tensor": [[13.9, 0, 0], [0, 14.3, 0], [0, 0, 16.6]], "born_charges_e": [{"site": "Au", "mean": 0.82, "tensor": [[0.1, 0, 0], [0, 0.32, 0], [0, 0, 2.05]]}, {"site": "Cr", "mean": 2.36, "tensor": [[2.94, 0, 0], [0, 2.13, 1.84], [0, 0.7, 2.0]]}, {"site": "Ge", "mean": 3.63, "tensor": [[3.22, 0, 0], [0, 2.8, 0], [0, 0, 4.88]]}, {"site": "Se1", "mean": -2.69, "tensor": [[-2.7, 0, 0], [0, -2.21, 0], [0, 0, -3.15]]}, {"site": "Se2", "mean": -2.06, "tensor": [[-1.78, 0, 0], [0, -1.52, 0], [0, 0, -2.89]]}]}, "structure": {"cell": {"a": 3.75, "b": 13.601, "c": 10.141}, "sites": [["Au", "4c", 0, 0.3287, 0.25], ["Cr", "4a", 0, 0, 0], ["Ge", "4c", 0, 0.6811, 0.25], ["Se", "4c", 0, 0.0467, 0.25], ["Se", "8f", 0, 0.3736, 0.0152]], "relaxed_in": "r²SCAN", "starting_structure": "a calculated one from the Open Quantum Materials Database"}, "ground_state": {"method": "r²SCAN", "program": "dft", "energy_above_hull_meV_per_atom": 81, "magnetic_order": "antiferromagnetic"}, "notes_on_the_results": {"notes": ["Those differ slightly, which adds to the error of any difference between the runs, and can by itself fail a check.", "The field's first k-mesh was too coarse, so HSE06's response is from a finer one.", "Where the gap without exact exchange is narrow or closed, as it is here, HSE06's electronic permittivity can be far off.", "The remaining notes are on the crystal's structure and ground state.", "Without a U, the gap in r²SCAN of a compound with moments on an open d shell can be several times too narrow."]}, "run_times": {"this_property": ["HSE06 single point (24 atoms, 20 k-points, spin-polarised): 86 s on 16 vCPUs (AMD EPYC).", "HSE06 DFPT permittivity and Born charges with their ground state (24 atoms, 20 k-points, spin-polarised): 2.0 h on 32 vCPUs (Intel Xeon).", "PBEsol+U single point, 12 runs (24 atoms, spin-polarised): from 11 s (12 k-points, light settings) to 82 s (20 k-points) on 4 vCPUs, summing to 8.4 min.", "PBEsol+U single point (24 atoms, 84 k-points, spin-polarised): 41 s on 16 vCPUs (Intel Xeon).", "PBEsol+U search for the lowest filling of the orbitals, 2 runs (24 atoms, 6 k-points, spin-polarised, light settings): 14 to 27 s each on 4 vCPUs.", "PBEsol+U single point with band energies, 4 runs (24 atoms, 84 k-points, spin-polarised): from 50 s (bands at 78 k-points) to 72 s (bands at 49 k-points) on 16 vCPUs, summing to 4.0 min.", "HSE06 DFPT permittivity and Born charges with their ground state (24 atoms, 72 k-points, further k-points of its own for the field's response, spin-polarised): 3.2 h on 32 vCPUs (Intel Xeon).", "Together these used 170 vCPU-hours."]}}